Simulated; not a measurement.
{"formula": "AgCuS", "space_group": "Pnma", "property": "lattice thermal conductivity", "of": {"temperature_K": 300}, "method": {"name": "the phonons' Boltzmann equation with three-phonon, four-phonon and isotope scattering, and wave-like tunnelling between branches, on forces from r²SCAN", "program": "The DFT code, phono3py 4.13 and FourPhonon 1.3, with our own scripts for the force constants", "known_error": "In our tests near 300 K, some in PBEsol, crystals that were too anharmonic for this method or had imaginary modes came out at 0.3 to 4 times the measured value."}, "notes": ["Wavevectors q are in the reciprocal axes of the conventional cell.", "The remaining notes are on the crystal's structure and ground state.", "A measured crystal that otherwise matches it is reported with a distortion to a lower symmetry, which the calculated one lacks.", "r²SCAN puts Cu's and Ag's filled d levels too high, so such a compound's gap is typically 0.6 to 1.1 eV too narrow, and can close."], "caution": "Some of these results are doubtful; see the notes after them.", "structure": {"cell": {"a": 8.156, "b": 3.98, "c": 6.577}, "sites": [["Ag", "4c", 0.0127, 0.25, 0.1787], ["Cu", "4c", 0.24, 0.25, 0.8015], ["S", "4c", 0.2268, 0.25, 0.4519]], "relaxed_in": "r²SCAN", "starting_structure": "a measured one from the Crystallography Open Database"}, "values": {"conductivity_W_per_m_K": null}, "ground_state": {"method": "r²SCAN", "program": "dft", "energy_above_hull_meV_per_atom": 17, "magnetic_order": "none"}, "notes_on_the_results": {"notes": ["The conductivity isn't settled, since at 300 K the calculated widths of its phonons are on average 28.2% of their frequencies, counting none as over 100%, and we trust this perturbation theory only up to 8%. Without four-phonon scattering, whose calculated rates are unsure once they are so high, the mean width would be 10.6%. The fitted force constants give no imaginary phonon.", "The solution itself came to 0.46 W/(m K), as a mean over directions. That and the figures below may be far off, and count as no values. In our tests, crystals that were too anharmonic mostly came out at 0.4 to 0.9 times their measured conductivities, but CuI at 4 times. The force constants were fitted to the forces in 118 randomly displaced supercells, with Born charges found by perturbation theory with r²SCAN.", "By direction, the solution came to 0.39 W/(m K) along a, 0.57 along b and 0.41 along c.", "The heat capacity is 2.19 MJ/(m³ K). In displacements as large as classical thermal motion's, the cubic forces are 30% of the harmonic ones. The strongest bonds set that figure, which says little of a loosely held atom. Over all the modes, most of which carry little heat, the phonons' widths are on average 28.2% of their frequencies, and would be 10.6% without four-phonon scattering. Four-phonon collisions make 36% of the scattering of those that carry the heat.", "Half of the heat is carried by phonons below 118 cm⁻¹, and nine tenths below 311, in a spectrum that reaches 349 and whose widest gap runs from 161 to 209. Half is carried by free paths of over 0.55 nm, in modes that hold 9.5% of the heat capacity. Half is carried by phonons that are faster than 1.4 km/s, and half by those that live longer than 0.35 ps. These medians follow whichever modes still carry the heat, so more scattering can raise them.", "By frequency, in steps of 50 cm⁻¹ from zero, the shares of the heat are 23, 18, 25, 3, 8, 8 and 15%. By branch, counted from the lowest at each wavevector, the first 6 carry 9, 8, 3, 1, 1 and 0%, and the other 30 together 78%.", "These are the 8 modes with the largest shares of the heat on this mesh of 637 wavevectors, each with its number of equivalent wavevectors, its frequency, speed and lifetime, and their joint share: branch 2 at q = (1/7, 0, 0), ×2, 8 cm⁻¹, 1.2 km/s, 27 ps, 1.6%; branch 2 at q = (0, 0, 1/7), ×2, 12 cm⁻¹, 1.6 km/s, 12 ps, 1.5%; branch 1 at q = (0, 0, 1/7), ×2, 9 cm⁻¹, 1.2 km/s, 19 ps, 1.4%; branch 1 at q = (1/7, 1/13, 0), ×4, 13 cm⁻¹, 1.4 km/s, 9.1 ps, 1.3%; branch 2 at q = (1/7, 0, 1/7), ×4, 17 cm⁻¹, 1.9 km/s, 4.4 ps, 1.2%; branch 2 at q = (0, 1/13, 0), ×2, 11 cm⁻¹, 1.6 km/s, 8.9 ps, 1.0%; branch 1 at q = (1/7, 0, 1/7), ×4, 14 cm⁻¹, 1.4 km/s, 5.8 ps, 0.9%; branch 2 at q = (1/7, 1/13, 0), ×4, 16 cm⁻¹, 1.8 km/s, 3.8 ps, 0.8%. The modes nearest Γ also stand for the longer waves that the mesh misses, so their shares, and those of the lowest frequencies, depend on the mesh. The four-phonon rates are sampled at random, so the lifetime and share of a mode that is scattered mostly that way can be far off.", "It would be 44% higher without four-phonon scattering, 1% higher with one isotope of each element, and the same by relaxation times, which treat every collision as resisting the flow. Tunnelling between modes gives 43% of it, or 0.20 W/(m K), which is left out of the shares of the heat above. Our own correction for the longest sound waves, which phono3py's mesh samples poorly, gives 3% of the conductivity. In grains of 100 nm, whose walls scatter every phonon, it is 0.45 W/(m K), or 98% as much. That includes 0.20 W/(m K) of tunnelling, which was calculated again with the walls' scattering added to the modes' widths. Of the heat in those grains, tunnelling aside, half is carried below 120 cm⁻¹ and nine tenths below 311, and the lowest three branches carry 18%. With tunnelling, the conductivity within such a grain is 0.38 W/(m K) along a, 0.56 along b and 0.40 along c. Tunnelling isn't calculated again for the mean values without four-phonon scattering and with one isotope of each element, but is held at 0.20 W/(m K).", "By the fitted force constants, the lowest optical mode at Γ is 31 cm⁻¹, moving the atoms mostly along c, with 95% of its kinetic energy on Ag; and the lowest mode of the waves that double the cell, at q = (1/2, 0, 0), is 22 cm⁻¹, moving the atoms mostly along c, with 74% of its kinetic energy on Ag and 17% on Cu. Under 40 cm⁻¹ the fit can be off by tens of cm⁻¹, and can hide a weak instability. A mode can be low because its atoms are heavy, so these shares needn't show which atom is held most loosely.", "At 300 K its phonons are strongly damped. Heat then also shifts their frequencies, which is left out, and can change the value by a third or more.", "A separate calculation of its harmonic spectrum, by frozen waves, found no imaginary mode at its own wavevectors.", "The remaining notes are on the crystal's structure and ground state.", "The crystal's relaxation began in space group Pmc2_1 with 12 atoms in the primitive cell, and ended within 0.03 Å of the higher symmetry of space group Pnma."]}, "run_times": {"this_property": ["Drawing of randomly displaced supercells: 1 s on 4 vCPUs (Intel Xeon).", "r²SCAN single point, 94 runs: from 10 s (48 atoms, 2×2×2 k-mesh) to 56 s (60 atoms, 18 k-points) on 16 vCPUs, summing to 28 min.", "r²SCAN single point, 28 runs (36 atoms): from 21 s (8 k-points) to 38 s (12 k-points) on 4 vCPUs (AMD EPYC), summing to 14 min.", "r²SCAN DFPT permittivity and Born charges with their ground state (12 atoms, 200 k-points, further k-points of its own for the field's response): 61 s on 16 vCPUs (AMD EPYC).", "phono3py and FourPhonon, phonon Boltzmann transport with three-phonon scattering and randomly sampled four-phonon processes, after a fit of force constants to given forces (12 atoms, 637 three-phonon q-points): 2.6 min on 16 vCPUs (AMD EPYC).", "Together these used 9.3 vCPU-hours."]}}